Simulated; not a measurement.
{"formula": "CaCu4Al8", "space_group": "I4/mmm", "property": "surface energy and work function", "of": {"face": "(1 1 0)", "termination": "half a plane of CaCu2, with 2 Al at 1.37 Å beneath it as cut"}, "method": {"name": "r²SCAN on a slab", "program": "dft", "known_error": "In our r²SCAN tests, work functions were 0.2 eV too low on average and up to 0.7 (37 faces of 16 crystals), and five elements' mean surface energies within 21% of measurement; compounds' are untested."}, "notes": ["The surface stress is rough: in our test on one face of a metal, it went from 0.8 to 1.9 N/m with the mesh and the thickness.", "The cut leaves half of one plane on each side, and a face that ends in a whole plane can have very different values.", "The cut breaks 25.3 Cu–Al (2.55 to 2.68 Å), 19.0 Ca–Al (3.06 to 3.20 Å), 12.6 Ca–Cu (3.35 Å) and 6.3 Al–Al (2.74 Å) bonds per nm², for the two new faces together.", "The slab is bare and stoichiometric. A learned potential (PET-OMat) chose its cut and starting positions, from which r²SCAN relaxed it. A reconstruction may have been missed, and no other thickness was tried."], "values": {"surface_energy_J_per_m2": 1.34, "work_function_eV": 3.38, "tensile_surface_stress_averaged_over_directions_N_per_m": 1.1, "outer_atoms_move_out_from_slab_middle_A": {"Ca": 0.04, "Cu": -0.32}}, "structure": {"cell": {"a": 8.775, "c": 5.097}, "sites": [["Ca", "2a", 0, 0, 0], ["Cu", "8f", 0.25, 0.25, 0.25], ["Al", "8i", 0.3482, 0, 0], ["Al", "8j", 0.2794, 0.5, 0]], "relaxed_in": "r²SCAN", "starting_structure": "a calculated one from the Materials Project", "slab": {"atoms": 52, "thickness_A": 12.4, "surface_cell": {"a": 5.1, "b": 12.41, "gamma": 90.0}}}, "ground_state": {"method": "r²SCAN", "program": "dft", "energy_above_hull_meV_per_atom": 0, "magnetic_order": "none"}, "notes_on_the_results": {"notes": ["Another cut of this face gives 1.29 J/m², as the mean of its two sides."]}, "run_times": {"this_property": ["The learned potential PET-OMat, first guess at the structure, which DFT may not use (13 atoms): 8 s on 4 vCPUs (AMD EPYC).", "The learned potential PET-OMat, screening and relaxations of candidate slabs, 3 runs (at most 112 atoms): from 50 s (1 face) to 3.4 min (12 faces) on 16 vCPUs (AMD EPYC), summing to 5.4 min.", "r²SCAN relaxation in a fixed cell, 2 runs (cell with vacuum, 4 steps): 64 s (39 atoms, 40 k-points) and 3.4 min (26 atoms, 64 k-points) on 4 vCPUs.", "r²SCAN relaxation in a fixed cell (39 atoms, 36 k-points, cell with vacuum, 5 steps): 45 s on 16 vCPUs (AMD EPYC).", "r²SCAN single point, 6 runs: from 73 s (13 atoms, 11×11×11 k-mesh) to 4.4 min (39 atoms, 77 k-points, cell with vacuum) on 4 vCPUs (Intel Xeon), summing to 15 min.", "r²SCAN relaxation in a fixed cell, 2 runs (cell with vacuum): 70 s (52 atoms, 24 k-points, 4 steps) and 3.5 min (78 atoms, 18 k-points, 5 steps) on 16 vCPUs (Intel Xeon).", "r²SCAN single point, 4 runs: from 23 s (26 atoms, 605 k-points) to 2.4 min (78 atoms, 45 k-points, cell with vacuum) on 16 vCPUs, summing to 5.6 min.", "Together these used 5.7 vCPU-hours.", "These runs were for 5 cuts of its faces together."]}}